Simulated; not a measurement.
{"formula": "PbMn3(PO4)3", "space_group": "Imma", "property": "a calculation that gave no result", "of": {"calculation": "the electrons' response", "settings": {"functional": "hse06"}}, "method": {"name": "the electrons' response in HSE06, for the crystal as relaxed in r²SCAN+U (U = 1.7 eV on Mn)", "program": "dft"}, "notes": ["The remaining notes are on the crystal's structure and ground state.", "In our tests on oxides of divalent Mn or Ni, the gap in r²SCAN with a U was mostly too narrow, by up to 1.8 eV.", "r²SCAN+U can choose the wrong magnetic order, or give one to a crystal that really has none."], "caution": "The crystal's structure or ground state is in some doubt; see the notes after the results.", "structure": {"cell": {"a": 10.328, "b": 13.917, "c": 6.661}, "sites": [["Pb", "4e", 0, 0.25, 0.3864], ["Mn", "4a", 0, 0, 0], ["Mn", "8g", 0.25, 0.6325, 0.25], ["P", "4e", 0, 0.25, 0.908], ["P", "8g", 0.25, 0.073, 0.25], ["O", "8h", 0, 0.1602, 0.0403], ["O", "8i", 0.1181, 0.25, 0.7645], ["O", "16j", 0.1385, -0.0007, 0.1986], ["O", "16j", 0.2076, 0.1333, 0.4287]], "relaxed_in": "r²SCAN+U (U = 1.7 eV on Mn)", "starting_structure": "a measured one from the Crystallography Open Database"}, "ground_state": {"method": "r²SCAN+U", "program": "dft", "energy_above_hull_meV_per_atom": 0, "magnetic_order": "antiferromagnetic"}, "notes_on_the_results": {"notes": ["It was stopped before it finished.", "The remaining notes are on the crystal's structure and ground state.", "The ground state's band edges weren't searched for again with spin–orbit coupling, so its gap with that may be too wide."]}, "run_times": {"this_calculation": ["HSE06 single point, unfinished (76 atoms, 12 k-points, spin-polarised): 5.0 h on 16 vCPUs (Intel Xeon)."]}}